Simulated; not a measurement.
{"formula": "Mo3Pt", "space_group": "Pm-3n", "property": "core-level shift in X-ray photoemission", "of": {"line": "Mo 3d", "reference": "molybdenum, in space group 229"}, "method": {"name": "r²SCAN without spin–orbit coupling, with a core electron lifted to the Fermi level on one atom in a supercell of 32 atoms, and the valence electrons relaxed (ΔSCF). Our own script subtracts the reference crystal's result", "program": "VASP 6.6.1", "known_error": "In our tests on 43 lines of metals it missed the measured shifts by 0.3 eV on average, and Pd's and Pt's in intermetallics were about 0.6 too high."}, "notes": ["A positive shift is a higher binding energy than the reference's. The initial-state part is from the level's depth in the ground state, and the screening part is positive where the hole is screened less well than in the reference. Satellites, vibrations and surfaces are left out.", "The level's depth is from the crystal's own cell, and the screening part from two runs of the supercell with the same settings, with the hole and without. There the hole's atom is a species of its own, and the others may have softer PAW files.", "The reference was calculated at its measured structure."], "caution": "The crystal's structure or ground state is in some doubt; see the notes after the results.", "structure": {"cell": {"a": 4.985}, "sites": [["Mo", "6c", 0.25, 0, 0.5], ["Pt", "2a", 0, 0, 0]], "relaxed_in": "r²SCAN", "starting_structure": "a calculated one from the Materials Project"}, "values": {"binding_energy_from_the_fermi_level_eV": 227.52, "binding_energy_shift_eV": -0.38, "initial_state_part_eV": -0.14, "screening_part_eV": -0.24, "counted_from": "the Fermi level", "reference_counted_from": "the Fermi level"}, "ground_state": {"method": "r²SCAN", "program": "our DFT code", "energy_above_hull_meV_per_atom": 70, "magnetic_order": "none"}, "notes_on_the_results": {"notes": ["The remaining notes are on the crystal's structure and ground state.", "Learned potentials relaxed some other structures of this formula and put them higher, and DFT didn't calculate them, so one may still be lower."]}, "run_times": {"this_property": ["VASP, r²SCAN ground state with its core levels, 2 runs: 26 s (1 atom, 24×24×24 k-mesh) and 77 s (8 atoms, 686 k-points) on 16 vCPUs (AMD EPYC).", "VASP, r²SCAN ΔSCF core-level binding energy from a ground state and a core-hole run, 2 runs (4×4×4 k-mesh): 4.3 min (27 atoms) and 11 min (32 atoms) on 16 vCPUs (AMD EPYC).", "Together these used 4.5 vCPU-hours.", "Its runs, timed or not, include those on its reference."]}}